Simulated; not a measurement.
{"film": "RhSi", "face": "MnP-type RhSi(011)", "precursor": "RhCl3", "co_reactants": ["SiH4", "H2"], "about": "A calculated cycle of thermal atomic layer deposition (ALD), in growth on one face of the film itself, so it says nothing of nucleation on another material. Its values are calculated, and use a measurement only where they say so. The precursor and the process may never have been tried, and volatility wasn't calculated. * marks an adsorbed species, (g) a gas and (s) a solid. Formulas show which atoms are joined, and no multiple bonds.", "caveat": "In rev-vdW-DF2's tests of this slab with Cl, CO and an adatom, a finer k-mesh than the energies' moved an energy of adsorption by up to 0.02 eV (1.2%), and more held layers by 0.05 eV (3.8%), where the percentages are of those energies' mean size. The film is taken to be this form of the crystal, though it may grow in another, or be amorphous.", "series": ["Thermal ALD on MnP-type RhSi(011) with SiH4 and then H2, in which the metal's precursor changes", "Thermal ALD on MnP-type RhSi(011) from RhCl3, in which the co-reactant changes", "Thermal ALD from RhCl3 and SiH4 and then H2, in which the film or its face changes"], "conditions": "RhCl3 at 10 Pa for 2 s, then SiH4 at 100 Pa for 10 s, then H2 at 100 Pa for 10 s, each followed by 5 s in vacuum. Single RhCl3 units are in equilibrium with larger molecules, which are taken to land as such units with no barrier.", "method": {"slab": "The slab was cut from the crystal at rev-vdW-DF2's lattice (a = 5.570, b = 3.107, c = 6.393 Å), and is 7.0 Å thick, with its lowest 50% of atoms held and Si outermost. In rev-vdW-DF2 it had the lowest surface energy of 38 endings of 9 low-index faces that aren't polar, each in its smallest cell, at chemical potentials midway between those of the film's equilibria with its two neighbouring solids.", "dft": "Plane-wave PAW DFT in our DFT code. Each adsorbed fragment and each step was calculated alone on a slab about 11 to 14 Å wide. Learned potentials proposed poses and paths, and rev-vdW-DF2 gave the structures and the adsorbates' harmonic vibrations. r²SCAN+rVV10, optB88-vdW and RPBE are single points on those. optB88-vdW is close kin to rev-vdW-DF2, so their agreement shows little. RPBE has no dispersion, and can leave a molecule unbound on those structures, which acts as a false barrier to its landing, so its kinetics means little for bulky precursors.", "network": "The steps were listed by rule: the loss of each ligand, the scissions of small fragments, chosen transfers of H and of ligands, and the ways to volatile products. A step outside that list may be faster. A metal complex or silane that any of our cycles doses is taken only in the pose in which it lands, even where a step makes it on the face. Some have a form that is lower by 0.2 to about 2 eV, so such a step can be far too slow.", "rates": "Harmonic transition-state theory, on the adsorbates' own modes less a saddle's lowest, with those under 50 cm⁻¹ raised to that, and ideal gases with their full entropy. There's no tunnelling, and equivalent paths count once. Diffusion and a molecule's landing in its adsorbed state are assumed to have no barrier. An atom joins or leaves a solid, with no barrier, as a bare adatom. On a flat face a lone one usually lies well above the solid, so the last ligand may leave more easily at a real step or island. A metal atom can also do so with one of the face's O, as at a kink, and in a further run with one halogen. Either can give etching, which may or may not be real. Where DFT's layers of a compound film's own elements, or of Al or Zn, gather into islands, atoms also pass straight between those and the solids, which can speed etching as well as growth, though a step's values are a lone adatom's. Other atoms first have to leave theirs.", "simulation": "Our own mean-field rate equations, with 15 sites a nm² and nothing fitted to measurements, ran from the clean face for up to 100 cycles. Residues can go on building up for thousands, so even a growth that isn't marked as still changing may later fall, or stop. By-products never return, one with a metal, Si or B but no C or H leaves no faster than its vapour pressure in that functional allows (where it isn't also a reactant, and the calculated solids and 100 Pa of O2 can make it up; RPBE's is often many powers of ten above the others', and can give false etching), and the face keeps its structure. In a cycle, residues stay on top and block the face, and a solid that their chemical potentials favour is only noted. The precursor was also run by itself, on the steps that all its cycles on this face share, and once more with its metal's carbides, nitrides, oxides and phosphides free to grow and one atomic layer of the film within reach. Any carbon of its own can also become graphite, with no barrier, in a third such run, and in no other. In those three its own O, and its N except on a nitride, are crowded as its other fragments are. No other solid has a surface of its own, so the model can miss the growth of an oxide that ends a real window. The cycles ended sooner only where they repeated exactly, or were very slow to integrate. Any others are marked as still changing if their deposit varied by over 5% plus 0.005 atoms a nm² in the last 30, unless they swing. A swing's mean can depend on the time steps. The metal and each calculated compound of the film's two elements can grow, with no barrier to nucleation or to mixing, though a bare metal atom reaches a compound only through its pure solid, and one atomic layer of the earlier film can react in each cycle, or in the whole of a reactant's run by itself. Many windows rest on that depth. Si or B that nothing takes up stays adsorbed, so its dose limits itself by assumption. Bare foreign adatoms that are under 1e-20 a site name no solid, unless the face also holds islands of them, or bare carbon chains.", "crowding": "A fragment's binding weakens as in DFT's layers of it, or of one with the same two or more atoms other than H, and steeply beyond the densest, which a small cell can make too sharp for a large ligand. Any other, and NH3, is raised by the layer's spreading pressure times its van der Waals footprint, and if it's volatile by at most its binding. Any attraction in DFT's layers is left out, unless single atoms gather into islands. A gas with a calculated vapour pressure counts as volatile above 1e-4 Pa, a sharp switch that can itself start or stop the growth. Only this cycle's own layers lend their curves, so another cycle on this face may crowd the same fragment differently. A molecule that may lie on top of the layer takes almost no room, so one that evaporates slowly can pile up past a layer. A metal complex's saddle is raised as its reactants are, and any other by the mean of its two sides. There are no hydrogen bonds between unlike species, so NH3 and H2O are hindered too much. In 5678 of our rev-vdW-DF2 calculations of a fragment or a saddle in a layer of another, made after this rule was chosen, the mean rise was 0.52 eV, and 0.80 eV by this rule, whose mean error was 0.50 eV (77% of the rises' mean size). 40% of those layers were of O, CO, Cl or F, and 75% on pure metals. A full layer can jam, since a step's products need their whole size in it, which can give a false lack of growth. Growth can be very sensitive to those sizes: making one residue 7% smaller cut one cycle's a hundredfold, and giving fragments that differ only in H their own sizes, in place of one, moved some onsets by over 200 K, in several functionals alike. The model also assumes that H crowds only H, that bare metal atoms crowd only each other, that a co-reactant's own O, N, halogen, Si, B, Al or Zn species crowd only each other (but for O beside a halide or oxide precursor), and that all the rest crowd each other. In DFT's layers those groups do crowd each other. The assumption stands in for a real layer's defects and for reactions on top of it, so the groups' amounts can add up to more than a real face holds. One further run has a single group."}, "checks_against_measurements": ["This model missed our pass mark against published processes (70% of each outcome right, and temperatures within 50 K, better than guessing their median and 75% in order). So did an earlier version, whose cases guided its changes. It ran at its own doses, on flat faces, and is fitted to no case, but wasn't built blind to any. Growth counted, self-limited or not, at any temperature that the paper tried, unless one foreign solid stayed favoured. The figures are rev-vdW-DF2's. Its new cases are too few for a pass. Of 6 processes that grew the metal, it grew it in 3, but all of those are just old cases with one more dose. In 6 that grew an oxide or a nitride, it grew no metal, but nothing else either. For 7 precursors, its temperatures of decomposition were a mean 219 K from the published ones (42% of the absolute temperature; +162 K with its sign), or 120 K (23%; +40 K) if their carbon can become graphite, against 85 K for guessing their median. Many of the published ones are only upper bounds, and one is disputed. On the old cases, which are no test of the changes, it grew the metal in 19 of the 24 that did (RPBE in 4, and rev-vdW-DF2 in 2 if every adsorbate crowds every other), and wrongly in 3 of the 11 that didn't. It was off by 78 K (16%; +58 K) in 18 lowest reported temperatures of growth, against 47 K for guessing, and by 267 K (50%; +255 K) in 8 of decomposition, or 126 K (24%; +37 K) with graphite, against 86 K. Temperatures outside 50 to 650 °C count as those ends, and without graphite 9 of the 15 precursors didn't decompose below 650 °C. Most of the processes that grew the metal burn the ligands of Ru, Rh or Ir, and none confirms the model's growth from a chloride, or of a silicide or an aluminide.", "Against the tabulated enthalpies of 26 whole reactions of 12 precursors (halides, carbonyls and RuO₄), for each molecule of precursor, the mean absolute error was 1.57 eV (47% of the mean size) in rev-vdW-DF2, 1.59 (47%) in r²SCAN+rVV10, 1.94 (57%) in optB88-vdW and 1.76 (52%) in RPBE. Every one was too far uphill in every method, so the methods' spread doesn't show this error. VASP repeated three of them in all but RPBE, and was a further 0.05 to 0.36 eV uphill (2% to 13% of the error). In rev-vdW-DF2, 93 differences between them of over 0.3 eV (5.1 on average) were 15% off, and 95% had the right sign. So rev-vdW-DF2 missed our pass mark (0.5 eV and 15%). For 3 that burn two precursors' ligands, the mean absolute error was 5.53 eV (8.9% of the mean size) in rev-vdW-DF2, 4.46 (7.1%) in r²SCAN+rVV10, 5.67 (9.1%) in optB88-vdW and 4.88 (7.8%) in RPBE. So rev-vdW-DF2 missed our pass mark (the same).", "Against 15 barriers of small molecules on Ru, Rh, Ir and NiAl, derived from measurements (three are those of functionals that match molecular beams, one of them RPBE), the mean absolute error was 0.41 eV (46% of the mean size) in rev-vdW-DF2, 0.50 (55%) in r²SCAN+rVV10, 0.35 (39%) in optB88-vdW and 0.16 (18%) in RPBE. On average rev-vdW-DF2 put the 7 from the gas 0.56 eV (77%) too low, the 5 splittings on the surface 0.29 eV (31%) too low and the 3 recombinations 0.28 eV (22%) too high. In rev-vdW-DF2, 29 differences between them of over 0.2 eV (0.87 on average) were 58% off, and 86% had the right sign. So rev-vdW-DF2 missed our pass mark (0.2 eV and 25%, with differences under 50% off and 85% right in sign). RPBE met it. Trends between faces are barely tested. No measured case had a halogen, a precursor or a large ligand, or was on Mo or a silicide.", "Against 9 binding energies of H, O and small molecules on Ru, Rh and Ir, derived from measurements, the mean absolute error was 0.33 eV (29% of the mean size) in rev-vdW-DF2, 0.49 (43%) in r²SCAN+rVV10, 0.33 (29%) in optB88-vdW and 0.29 (25%) in RPBE. In rev-vdW-DF2, all of them were too strong. RPBE's error is mostly that of NH₃ and two alkanes, which it binds too weakly or not at all. In rev-vdW-DF2, 7 differences between them of over 0.2 eV (0.61 on average) were 25% off, and 100% had the right sign. So rev-vdW-DF2 missed our pass mark (0.2 eV and 25%, with differences under 50% off and 85% right in sign). Trends between faces are barely tested. No measured case had a halogen, a precursor or a large ligand, or was on Mo or a compound."], "this_network": {"fragments": 24, "steps": {"with a saddle": 28, "with no saddle on their lowest proposed path": 3, "with an estimated top": 2, "dropped, since a fragment of theirs falls apart by itself": 1}, "layers": 7}, "how_steps_are_given": "Each functional's list is the reaction energy and the barrier (electronic, in eV), and log10 of the rate constant per second at 200, 300 and 400 °C. All are for the bare face, and count from reactants that lie apart, so crowding changes them. A rate is the constant times each reactant's coverage, and a landing's is for one site at its dose's pressure. The bonds and the prefactor are rev-vdW-DF2's, and the prefactor goes with the electronic barrier at 300 °C. The lists of fastest steps rank only scissions, chosen transfers and desorption, and not additions or most other reverse steps, which may be faster.", "cycle": {"simulation": "rev-vdW-DF2's at 150 °C", "outcome": "self-limited growth; a dose converts or removes nearly all of the main solid within reach, so the amounts may depend on that assumed depth", "its last cycle's balance for each Rh atom, to two figures, without traces but with side reactions, which an endless supply of gas can make huge": "0.5 [RhCl3]2(g) + 2.1 SiH4(g) → 0.18 Rh3Si4(s) + 0.44 RhSi(s) + 0.2 SiCl4(g) + 0.43 SiHCl3(g) + 0.29 SiCl2(g) + 0.15 Cl2(g) + 4 H2(g)", "doubt": "For its gases to leave at 150 °C, the model's crowding has to weaken their binding: SiCl2's by at least 1.1 eV. On a real face they may stay, or react in another way.", "route": "One closed route along that cycle's net flows, for one unit of Rh3Si4. Others run beside it, so its net reaction needn't be the balance. On balance this route takes up no H2.", "net": {"reaction": "3/2 [RhCl3]2(g) + 7 SiH4(g) → Rh3Si4(s) + 3 SiHCl3(g) + 25/2 H2(g)", "electronic energy, and free energy at 200, 300 and 400 °C with each gas at 1 bar, in eV": {"rev-vdW-DF2": [-18.0, -21.43, -22.07, -22.73], "r²SCAN+rVV10": [-18.38, -21.82, -22.45, -23.12], "optB88-vdW": [-17.0, -20.43, -21.07, -21.74], "RPBE": [-16.03, -19.47, -20.1, -20.77]}, "agreement": "The functionals agree on the sign at 300 °C, where they differ by up to 2.35 eV, or 11% of its mean size.", "by_other_methods": {"about": "Enthalpy at 298 K, partly from measurement. The gases and the solid's free atoms are in each method, in Gaussians, with rev-vdW-DF2's vibrations. The atoms condense by their elements' measured enthalpies of sublimation (CRC Handbook, 2000), and a compound forms from its elements in rev-vdW-DF2. It has no spin–orbit coupling, whose lowering of a heavy atom would put deposition further downhill. No rate or simulation uses it. Against the tabulated enthalpies of 12 reductions of gaseous halides and oxides by H₂, the mean absolute error was 0.46 eV (20% of the mean size) in ωB97M-V, 0.55 (23%) in ωB97M(2) and 0.35 (15%) in CCSD(T). So ωB97M-V missed our pass mark (0.5 eV and 15%). On the 26 reactions by which the slabs' methods were checked, the mean absolute error was 0.72 eV (21% of the mean size) in ωB97M-V, 0.85 (25%) in ωB97M(2) and 0.32 (9.4%) in CCSD(T). On the 3 that burn ligands, the mean absolute error was 1.68 eV (2.7% of the mean size) in ωB97M-V, 1.68 (2.7%) in ωB97M(2) and 0.32 (2.1%) in CCSD(T) (on the 1 that gave a value). No scored case had Rh or Ir.", "enthalpy_at_25_°C_eV": {"CCSD(T)": -20.72, "ωB97M-V": -20.57, "ωB97M(2)": -19.59}}}, "doses": [{"dose": "RhCl3", "sum": "9/11 Rh3Si4(s) + 3/2 [RhCl3]2(g) → 12/11 Rh5Si3(s) + 9 Cl*", "steps": [{"step": "[RhCl3]2(g) → 2 RhCl3*", "times": "3/2", "rev-vdW-DF2": [-7.67, 0.0, 3.6, 3.5, 3.3], "r²SCAN+rVV10": [-7.98, 0.0, 3.6, 3.5, 3.4], "optB88-vdW": [-7.77, 0.0, 3.6, 3.5, 3.3], "RPBE": [-5.51, 0.0, 2.7, 0.6, -0.9]}, {"step": "RhCl3* → RhCl2* + Cl*, with no saddle by assumption", "times": "3", "note": "Many starts of RhCl3* fell apart as they relaxed on the learned potential PET-MAD, so the simulation lets it split and rejoin with no saddle, beside any path that has one. DFT didn't test that.", "reaction_energy_eV": {"rev-vdW-DF2": -0.86, "r²SCAN+rVV10": -0.88, "optB88-vdW": -0.82, "RPBE": -0.81}}, {"step": "RhCl2* → RhCl* + Cl*", "times": "3", "note": "Its lowest proposed path had no saddle. Any further barrier is the height of a pose on that path over the lowest one.", "rev-vdW-DF2": [-0.42, 0.0, 13.0, 13.1, 13.1], "r²SCAN+rVV10": [-0.45, 0.0, 13.0, 13.1, 13.1], "optB88-vdW": [-0.46, 0.0, 13.0, 13.1, 13.1], "RPBE": [-0.67, 0.0, 13.0, 13.1, 13.1], "log10_prefactor": 13.1}, {"step": "RhCl* → Rh* + Cl*", "times": "3", "rev-vdW-DF2": [0.05, 0.26, 9.7, 10.2, 10.5], "r²SCAN+rVV10": [0.08, 0.34, 8.9, 9.5, 10.0], "optB88-vdW": [0.02, 0.26, 9.7, 10.2, 10.5], "RPBE": [-0.12, 0.24, 10.0, 10.4, 10.7], "bonds_at_the_saddle": "Rh–Cl 2.38 Å", "log10_prefactor": 12.5}, {"step": "Rh* → Rh(s)", "times": "3", "reaction_energy_eV": {"rev-vdW-DF2": -0.7, "r²SCAN+rVV10": -0.77, "optB88-vdW": -0.65, "RPBE": -0.54}}, {"step": "Rh3Si4(s) → 3 RhSi(s) + Si*", "times": "20/11", "reaction_energy_eV": {"rev-vdW-DF2": -0.31, "r²SCAN+rVV10": -0.2, "optB88-vdW": -0.33, "RPBE": -0.3}}, {"step": "5/2 RhSi(s) → 1/2 Rh5Si3(s) + Si*", "times": "24/11", "reaction_energy_eV": {"rev-vdW-DF2": 0.69, "r²SCAN+rVV10": 0.85, "optB88-vdW": 0.67, "RPBE": 0.67}}, {"step": "3/4 Rh(s) + Si* → 1/4 Rh3Si4(s)", "times": "4", "reaction_energy_eV": {"rev-vdW-DF2": -0.84, "r²SCAN+rVV10": -1.01, "optB88-vdW": -0.78, "RPBE": -0.84}}]}, {"dose": "SiH4", "sum": "12/11 Rh5Si3(s) + 7 SiH4(g) + 9 Cl* → 20/11 Rh3Si4(s) + 3 SiHCl3(g) + 25/2 H2(g)", "steps": [{"step": "SiH4(g) → SiH4*", "times": "7", "rev-vdW-DF2": [-0.42, 0.0, 5.2, 5.1, 5.1], "r²SCAN+rVV10": [-0.51, 0.0, 5.2, 5.1, 5.1], "optB88-vdW": [-0.37, 0.0, 5.2, 5.1, 5.1], "RPBE": [0.14, 0.14, 1.1, 1.6, 1.9]}, {"step": "SiH4* → SiH3* + H*", "times": "7", "rev-vdW-DF2": [-1.01, 0.09, 12.1, 12.3, 12.4], "r²SCAN+rVV10": [-1.13, 0.12, 11.8, 12.0, 12.2], "optB88-vdW": [-0.97, 0.05, 12.5, 12.6, 12.7], "RPBE": [-0.95, 0.05, 12.5, 12.6, 12.7], "bonds_at_the_saddle": "Si–H 1.60 Å", "log10_prefactor": 13.1}, {"step": "SiH3* → SiH2* + H*", "times": "7", "rev-vdW-DF2": [-0.09, 0.2, 11.1, 11.4, 11.6], "r²SCAN+rVV10": [-0.11, 0.19, 11.1, 11.4, 11.7], "optB88-vdW": [-0.14, 0.19, 11.1, 11.4, 11.7], "RPBE": [-0.1, 0.2, 11.0, 11.4, 11.6], "bonds_at_the_saddle": "Si–H 1.99 Å", "log10_prefactor": 13.1}, {"step": "SiH2* + Cl* → SiH2Cl*", "times": "7", "rev-vdW-DF2": [0.14, 0.24, 9.7, 10.1, 10.5], "r²SCAN+rVV10": [0.15, 0.27, 9.4, 9.9, 10.3], "optB88-vdW": [0.2, 0.27, 9.4, 9.9, 10.2], "RPBE": [0.21, 0.32, 8.8, 9.4, 9.8], "bonds_at_the_saddle": "Si–Cl 2.59 Å", "log10_prefactor": 12.2}, {"step": "SiH2Cl* → SiHCl* + H*", "times": "7", "rev-vdW-DF2": [-0.07, 0.4, 9.8, 10.4, 10.9], "r²SCAN+rVV10": [-0.1, 0.44, 9.3, 10.0, 10.6], "optB88-vdW": [-0.13, 0.41, 9.6, 10.3, 10.8], "RPBE": [-0.14, 0.37, 10.1, 10.7, 11.2], "bonds_at_the_saddle": "Si–H 2.38 Å", "log10_prefactor": 13.9}, {"step": "2 H* → H2*", "times": "25/2", "note": "Its top is the highest of several saddles.", "rev-vdW-DF2": [0.52, 0.73, 6.4, 7.7, 8.5], "r²SCAN+rVV10": [0.69, 0.84, 5.3, 6.7, 7.7], "optB88-vdW": [0.55, 0.88, 4.9, 6.4, 7.5], "RPBE": [0.46, 0.84, 5.3, 6.7, 7.7], "bonds_at_the_saddle": "H–H 1.30 Å", "log10_prefactor": 14.1}, {"step": "H2* → H2(g)", "times": "25/2", "rev-vdW-DF2": [0.05, 0.05, 11.7, 11.7, 11.6], "r²SCAN+rVV10": [0.05, 0.05, 11.7, 11.7, 11.6], "optB88-vdW": [0.07, 0.07, 11.6, 11.5, 11.5], "RPBE": [-0.01, 0.0, 12.4, 12.3, 12.1], "log10_prefactor": 12.2}, {"step": "SiHCl* + Cl* → SiHCl2*", "times": "7", "rev-vdW-DF2": [0.26, 0.31, 9.1, 9.7, 10.1], "r²SCAN+rVV10": [0.27, 0.32, 9.0, 9.6, 10.0], "optB88-vdW": [0.31, 0.34, 8.8, 9.4, 9.9], "RPBE": [0.35, 0.41, 8.0, 8.8, 9.3], "bonds_at_the_saddle": "Cl–Si 2.40 Å", "log10_prefactor": 12.4}, {"step": "SiHCl2* → SiCl2* + H*", "times": "7", "rev-vdW-DF2": [-0.15, 0.34, 10.1, 10.7, 11.1], "r²SCAN+rVV10": [-0.17, 0.39, 9.7, 10.3, 10.8], "optB88-vdW": [-0.2, 0.36, 10.0, 10.6, 11.0], "RPBE": [-0.19, 0.33, 10.3, 10.9, 11.3], "bonds_at_the_saddle": "Si–H 2.40 Å", "log10_prefactor": 13.7}, {"step": "SiCl2* → SiCl* + Cl*", "times": "4", "rev-vdW-DF2": [-0.04, 0.29, 9.8, 10.4, 10.7], "r²SCAN+rVV10": [-0.01, 0.32, 9.5, 10.1, 10.5], "optB88-vdW": [-0.05, 0.3, 9.7, 10.3, 10.7], "RPBE": [-0.3, 0.22, 10.6, 11.0, 11.2], "bonds_at_the_saddle": "Si–Cl 3.46 Å", "log10_prefactor": 12.9}, {"step": "SiCl* → Cl* + Si*", "times": "4", "rev-vdW-DF2": [-0.34, 0.39, 8.2, 8.9, 9.4], "r²SCAN+rVV10": [-0.35, 0.46, 7.4, 8.3, 8.9], "optB88-vdW": [-0.38, 0.4, 8.0, 8.7, 9.3], "RPBE": [-0.28, 0.49, 7.1, 8.0, 8.6], "bonds_at_the_saddle": "Si–Cl 2.31 Å", "log10_prefactor": 12.3}, {"step": "SiCl2* + Cl* → SiCl3*", "times": "3", "note": "Its lowest proposed path had no saddle. Any further barrier is the height of a pose on that path over the lowest one.", "rev-vdW-DF2": [0.65, 0.65, 5.7, 7.0, 7.9], "r²SCAN+rVV10": [0.69, 0.69, 5.3, 6.7, 7.5], "optB88-vdW": [0.64, 0.64, 5.9, 7.0, 7.8], "RPBE": [0.79, 0.79, 4.2, 5.8, 6.9], "log10_prefactor": 12.8}, {"step": "SiCl3* + H* → SiHCl3*", "times": "3", "rev-vdW-DF2": [0.98, 1.02, 2.0, 3.9, 5.2], "r²SCAN+rVV10": [1.07, 1.12, 1.0, 3.0, 4.5], "optB88-vdW": [0.94, 1.02, 2.0, 3.9, 5.2], "RPBE": [0.59, 0.74, 5.0, 6.4, 7.3], "bonds_at_the_saddle": "Si–H 1.56 Å", "log10_prefactor": 12.8}, {"step": "SiHCl3* → SiHCl3(g)", "times": "3", "rev-vdW-DF2": [0.49, 0.49, 11.1, 11.9, 12.4], "r²SCAN+rVV10": [0.55, 0.55, 10.5, 11.4, 11.9], "optB88-vdW": [0.58, 0.58, 10.2, 11.1, 11.7], "RPBE": [-0.23, 0.0, 13.0, 13.1, 13.1], "log10_prefactor": 16.2}, {"step": "1/2 Rh5Si3(s) + Si* → 5/2 RhSi(s)", "times": "24/11", "reaction_energy_eV": {"rev-vdW-DF2": -0.69, "r²SCAN+rVV10": -0.85, "optB88-vdW": -0.67, "RPBE": -0.67}}, {"step": "3 RhSi(s) + Si* → Rh3Si4(s)", "times": "20/11", "reaction_energy_eV": {"rev-vdW-DF2": 0.31, "r²SCAN+rVV10": 0.2, "optB88-vdW": 0.33, "RPBE": 0.3}}]}]}, "competing_reactions": {"fastest_steps_of_each_reactant_and_ligand": {"RhCl3*": [{"step": "RhCl3* → RhCl2* + Cl*, with no saddle by assumption", "values": "as above"}, {"step": "RhCl3* + SiH3* → RhCl2* + SiH3Cl*", "note": "In DFT further bonds parted beyond its top.", "rev-vdW-DF2": [0.27, 0.27, 10.7, 11.2, 11.7], "r²SCAN+rVV10": [0.36, 0.36, 9.7, 10.5, 11.0], "optB88-vdW": [0.3, 0.3, 10.3, 11.0, 11.4], "RPBE": [0.27, 0.27, 10.1, 10.6, 10.9], "bonds_at_the_saddle": "Rh–Cl 2.44 Å, Cl–Si 2.82 Å", "log10_prefactor": 13.6}, {"step": "RhCl3* + Si* → RhCl2* + SiCl*", "rev-vdW-DF2": [-0.52, 0.21, 10.5, 10.9, 11.2], "r²SCAN+rVV10": [-0.53, 0.28, 9.8, 10.3, 10.6], "optB88-vdW": [-0.44, 0.24, 10.1, 10.6, 10.9], "RPBE": [-0.53, 0.28, 9.8, 10.3, 10.6], "bonds_at_the_saddle": "Rh–Cl 2.43 Å, Cl–Si 2.49 Å", "log10_prefactor": 12.7}, {"step": "RhCl3* → RhCl3(g)", "rev-vdW-DF2": [4.79, 4.79, -32.0, -23.3, -17.2], "r²SCAN+rVV10": [4.97, 4.97, -33.8, -24.8, -18.5], "optB88-vdW": [4.83, 4.83, -32.4, -23.7, -17.5], "RPBE": [3.38, 3.38, -17.0, -10.9, -6.6], "log10_prefactor": 18.9}], "SiH4*": [{"step": "SiH4* → SiH3* + H*", "values": "as above"}, {"step": "SiH4* → SiH4(g)", "rev-vdW-DF2": [0.42, 0.42, 11.1, 11.7, 12.1], "r²SCAN+rVV10": [0.51, 0.51, 10.1, 10.9, 11.5], "optB88-vdW": [0.37, 0.37, 11.6, 12.2, 12.5], "RPBE": [-0.14, 0.0, 13.0, 13.1, 13.1], "log10_prefactor": 15.4}, {"step": "SiH4* + Cl* → SiH3* + HCl*", "rev-vdW-DF2": [0.3, -1.7, 1.0, 2.9], "r²SCAN+rVV10": [0.33, 1.61, -2.8, 0.1, 2.1], "optB88-vdW": [0.4, 1.53, -1.9, 0.8, 2.8], "RPBE": [0.38, 1.44, -1.0, 1.6, 3.4], "bonds_at_the_saddle": "Si–H 1.95 Å, H–Cl 1.61 Å", "log10_prefactor": 14.3}], "H2*": [{"step": "H2* → H2(g)", "values": "as above"}, {"step": "H2* → 2 H*", "note": "Its top is the highest of several saddles.", "rev-vdW-DF2": [-0.52, 0.21, 8.6, 8.8, 9.0], "r²SCAN+rVV10": [-0.69, 0.15, 9.3, 9.4, 9.5], "optB88-vdW": [-0.55, 0.32, 7.4, 7.8, 8.1], "RPBE": [-0.46, 0.39, 6.7, 7.3, 7.7], "bonds_at_the_saddle": "H–H 1.30 Å", "log10_prefactor": 10.7}, {"step": "H2* + Cl* → HCl* + H*", "rev-vdW-DF2": [0.79, 1.01, -0.4, 1.3, 2.5], "r²SCAN+rVV10": [0.77, 1.01, -0.4, 1.3, 2.5], "optB88-vdW": [0.82, 1.09, -1.3, 0.6, 1.9], "RPBE": [0.87, 1.13, -1.7, 0.3, 1.6], "bonds_at_the_saddle": "H–H 1.14 Å, H–Cl 1.49 Å", "log10_prefactor": 10.2}]}, "the_precursor_alone": {"about": "One dose and purge of the precursor on the clean face at 400 °C, in rev-vdW-DF2's simulation.", "gases_given_off_less_taken_up_per_nm2": {"Cl2(g)": 55000, "RhCl3(g)": -16000, "[RhCl3]2(g)": -10000, "SiCl4(g)": 6.7, "Cl(g)": 0.13}, "left_on_each_nm2": {"Cl*": 9.2, "SiCl3*": 0.24, "Rh*": 0.094}, "doubt": "For its gases to leave at 400 °C, the model's crowding has to weaken their binding: Cl2's by at least 2.2 eV. On a real face they may stay, or react in another way.", "one_of_its_routes": "RhCl3(g) → Rh(s) + 3/2 Cl2(g)", "steps": [{"step": "RhCl3(g) → RhCl3*", "rev-vdW-DF2": [-4.79, 0.0, 0.6, 2.3, 3.3], "r²SCAN+rVV10": [-4.97, 0.0, 0.4, 2.1, 3.2], "optB88-vdW": [-4.83, 0.0, 0.7, 2.3, 3.3], "RPBE": [-3.38, 0.0, 3.7, 3.7, 3.7]}, {"step": "RhCl3* → RhCl2* + Cl*, with no saddle by assumption", "values": "as above"}, {"step": "RhCl2* → RhCl* + Cl*", "values": "as above"}, {"step": "RhCl* → Rh* + Cl*", "values": "as above"}, {"step": "2 Cl* → Cl2(g)", "times": "3/2", "note": "No minimum was found for Cl2*, whose pieces stand for it.", "rev-vdW-DF2": [4.43, 4.43, -31.4, -23.3, -17.6], "r²SCAN+rVV10": [4.84, 4.84, -35.8, -26.9, -20.7], "optB88-vdW": [4.54, 4.54, -32.5, -24.2, -18.4], "RPBE": [4.0, 4.0, -26.8, -19.5, -14.4], "log10_prefactor": 15.7}, {"step": "Rh* → Rh(s)", "values": "as above"}]}, "by_thermodynamics": {"about": "Each reactant's most favourable overall reaction by itself or with the film, whatever its rate, among the calculated solids and this network's gases, by rev-vdW-DF2's free energy at 300 °C.", "RhCl3": {"reaction": "27/4 RhSi(s) + [RhCl3]2(g) → 7/4 Rh5Si3(s) + 3/2 SiCl4(g)", "electronic energy, and free energy at 200, 300 and 400 °C with each gas at 1 bar, in eV": {"rev-vdW-DF2": [-7.29, -7.53, -7.58, -7.62], "r²SCAN+rVV10": [-7.41, -7.65, -7.7, -7.74], "optB88-vdW": [-7.13, -7.37, -7.42, -7.46], "RPBE": [-6.87, -7.11, -7.16, -7.2]}, "agreement": "The functionals agree on the sign at 300 °C, where they differ by up to 0.54 eV, or 7% of its mean size."}, "SiH4": {"reaction": "3 RhSi(s) + SiH4(g) → Rh3Si4(s) + 2 H2(g)", "electronic energy, and free energy at 200, 300 and 400 °C with each gas at 1 bar, in eV": {"rev-vdW-DF2": [-0.26, -0.77, -0.87, -0.97], "r²SCAN+rVV10": [-0.26, -0.77, -0.87, -0.97], "optB88-vdW": [-0.15, -0.66, -0.75, -0.85], "RPBE": [-0.06, -0.58, -0.67, -0.77]}, "agreement": "The functionals agree on the sign at 300 °C, where they differ by up to 0.20 eV, or 25% of its mean size."}, "H2": "none"}, "decomposition_in_the_gas": {"method": "Single points in Gaussian bases in our DFT code, on PBE0-D3(BJ) structures, for the single steps that a search with the learned potential OrbMol-v2 found likeliest. Saddles have transition-state theory's rates, and bonds that break without one a ceiling, from rejoining at every collision. The rates are for 10 Pa of the vapour in 100 Pa of N2, and are forward ones alone, so less is lost where the products rejoin. Surfaces, chains and routes of several steps aren't counted, and can be far faster. Against 5 measured rates of silanes' and aluminium alkyls' eliminations at high pressure, the rates were off by a mean factor of 18.1 in ωB97M-V, 19.8 in PBE0-D3(BJ) and 86.0 in r²SCAN-D4. As free-energy barriers, in ωB97M-V, 8 differences between them of over 0.2 eV (0.68 on average) were 29% off, and 100% had the right sign. So ωB97M-V missed our pass mark (tenfold, with differences under 50% off and 85% right in sign). No transition metal's rate was checked, nor the slowing at low pressure. These rates aren't in the simulation.", "RhCl3": {"fastest_at_400_°C": "RhCl3 → RhCl2 + Cl", "doubts": ["These are the rates of the route through single RhCl3 alone, and neither the vapour's rate nor a ceiling on it: at 300 °C it's mostly oligomers, which may decompose far faster by themselves.", "Some of these results are doubtful; see the notes after them."], "log10 of the calculated channels' forward rate per second at 200, 300 and 400 °C": {"ωB97M-V": [-12.2, -7.0, -3.5], "PBE0-D3(BJ)": [-12.3, -7.2, -3.6], "r²SCAN-D4": [-15.4, -9.7, -5.8], "ωB97M(2)": [-15.4, -9.7, -5.7], "CCSD(T)": [-13.5, -8.1, -4.4]}, "notes_on_the_results": {"doubts": ["The splitting of Rh2Cl6 isn't counted as decomposition. In ωB97M-V, under 0.1% of the formula units in 10 Pa are single RhCl3 at 100 °C, and 17.1% at 400 °C. The total lacks their reactions with each other, and the oligomers' own channels.", "The fastest channel, RhCl3 → RhCl2 + Cl, needs a change of spin, so its real rate may be lower by many powers of ten."]}}, "SiH4": {"fastest_at_400_°C": "SiH4 → SiH2 + H2", "doubts": ["This molecule is one of the check's. At 837 °C and high pressure, ωB97M-V's rate for single molecules is 7.4 times too slow."], "log10 of the calculated channels' forward rate per second at 200, 300 and 400 °C": {"ωB97M-V": [-13.9, -9.4, -6.3], "PBE0-D3(BJ)": [-14.8, -10.2, -6.9], "r²SCAN-D4": [-15.2, -10.5, -7.2], "ωB97M(2)": [-14.9, -10.2, -7.0], "CCSD(T)": [-14.4, -9.8, -6.7]}}, "H2": {"fastest_at_400_°C": "H2 → 2 H", "log10 of a ceiling on the calculated channels' forward rate per second at 200, 300 and 400 °C": {"ωB97M-V": [-39.8, -31.6, -25.8], "PBE0-D3(BJ)": [-38.0, -30.1, -24.5], "r²SCAN-D4": [-39.4, -31.3, -25.6], "ωB97M(2)": [-39.8, -31.6, -25.8], "CCSD(T)": [-40.2, -31.9, -26.1]}}}}, "simulated_growth": {"about": "Simulated every 25 °C. Growth is the metal's atoms a nm² in the last cycle, and counts from 0.15. It's unlimited, as in chemical vapour deposition, if it's over 30 or if a dose of the precursor by itself still deposits over a quarter as much after 200 to 1,900 s of it, on the shared steps, which lack any traps or routes that this cycle's add. That deposit may then still be changing, by tenfold or more. What one reactant deposits otherwise is named at about that share, and etching is a net loss of the metal. Such rates assume an endless supply of gas. Self-limited growth needn't be saturated, since the cycle may clear the residues that stop a reactant by itself. A window is where growth is self-limited, the metal's share of the deposit is within 9 at.% of the film's, the precursor doesn't go on depositing with its residues, and no foreign solid is named. One is named only if it's favoured at the end of every dose (in unlimited growth, of the precursor's), among the elements and the incomplete set of compounds, nearly all binary, that were calculated. The face also has to hold over one atom a nm² of each of its foreign elements, even if only in whole ligands, so a solid may be favoured within a window too. Of several, the one that gains most for each of its atoms is named, though another may be more stable. Where the cycles swing, and no solid passes that test in all of them, one that passes it in over half of them is named. All four functionals put every checked deposition from a halide, a carbonyl or RuO4 too far uphill, by about half of its enthalpy's mean size, so a lack of growth, or etching, may be false even where they agree.", "doubt": "At 150 to 650 °C in rev-vdW-DF2; 175 to 650 °C in r²SCAN+rVV10; 100 to 650 °C in optB88-vdW; 50 °C in RPBE the deposit's ratio of Si to Rh is over an eighth off 1, so some or all of it is another silicide or the metal, though it counts as RhSi. Any metal from the precursor by itself grows at this compound face's rates, though it would soon cover the face, so such growth may be false. In rev-vdW-DF2, if it is as volatile as RhI3, RhCl3's dose is over 10,000 times its vapour pressure at 50 to 575 °C, so it would probably just condense there. The model doesn't let it, so any growth there may be false. In rev-vdW-DF2 at 150 °C more of the metal goes into Rh3Si4 than into RhSi. It counts as the film because the whole deposit is within 9 at.% of its composition. At 50 °C in RPBE the cycles don't settle, but swing, and their mean is given. Such swings need the model's uniform layer, and may not be real. In rev-vdW-DF2 at 150 to 225 °C a dose converts or removes nearly all of the main solid in the one layer within reach, so with a deeper reach it might go on. Near or below the simulated amounts of Cl*, DFT's layers rebuild the face or react, so their saturation is unsure, and a real face may go on reacting. Whether rev-vdW-DF2 has a window rests on which adsorbates are assumed to crowd each other.", "rev-vdW-DF2": {"outcomes": {"50 to 100 °C": "self-limited growth, off the film's composition", "125 °C": "self-limited growth", "175 to 225 °C": "unlimited growth; a dose converts or removes nearly all of the main solid within reach, so the amounts may depend on that assumed depth", "250 to 650 °C": "unlimited growth"}, "°C": [100, 150, 200, 250, 300, 350, 400], "Rh in a cycle": [2.3, 4.7, 26, 220, 1700, 9400, 37000], "Si in a cycle": [1.1, 5.5, 34, 290, 2200, 12000, 49000], "Rh from the precursor alone": [0.013, 0.68, 16, 200, 1700, 9300, 37000]}, "r²SCAN+rVV10": {"outcomes": {"50 to 125 °C": "self-limited growth, off the film's composition", "175 to 250 °C": "self-limited growth; a dose converts or removes nearly all of the main solid within reach, so the amounts may depend on that assumed depth", "275 to 325 °C": "unlimited growth; a dose converts or removes nearly all of the main solid within reach, so the amounts may depend on that assumed depth", "350 to 650 °C": "unlimited growth"}, "°C": [100, 150, 200, 250, 300, 350, 400], "Rh in a cycle": [2.6, 3.3, 4.4, 12, 39, 220, 1200], "Si in a cycle": [0.22, 3.3, 5.9, 17, 52, 300, 1600], "Rh from the precursor alone": [0, 0, 0.097, 2.1, 26, 210, 1200]}, "optB88-vdW": {"outcomes": {"50 to 75 °C": "self-limited growth, off the film's composition", "100 to 175 °C": "self-limited growth; a dose converts or removes nearly all of the main solid within reach, so the amounts may depend on that assumed depth", "200 to 250 °C": "unlimited growth; a dose converts or removes nearly all of the main solid within reach, so the amounts may depend on that assumed depth", "275 to 650 °C": "unlimited growth"}, "°C": [100, 150, 200, 250, 300, 350, 400], "Rh in a cycle": [3.0, 5.9, 18, 89, 700, 4300, 18000], "Si in a cycle": [3.5, 7.9, 24, 120, 940, 5700, 25000], "Rh from the precursor alone": [0, 0.2, 5.3, 77, 690, 4300, 18000]}, "RPBE": {"outcomes": {"50 °C": "self-limited growth; a dose converts or removes nearly all of the main solid within reach, so the amounts may depend on that assumed depth", "100 °C": "unlimited growth", "125 °C": "unlimited growth; a dose converts or removes nearly all of the main solid within reach, so the amounts may depend on that assumed depth", "150 to 175 °C": "unlimited growth", "200 to 650 °C": "unlimited growth, off the film's composition"}, "°C": [100, 150, 200, 250, 300, 350, 400], "Rh in a cycle": [7.7, 93, 830, 3700, 10000, 19000, 28000], "Si in a cycle": [7.8, 93, 510, 890, 1400, 2200, 3200], "Rh from the precursor alone": [3.7, 89, 830, 3700, 10000, 19000, 28000], "where_the_layer_swings_from_cycle_to_cycle_so_that_the_last_ones'_mean_is_given": "50 and 175 °C"}, "rev-vdW-DF2, if every adsorbate crowds every other": {"50 to 125 °C": "no growth of RhSi", "150 to 325 °C": "unlimited growth, off the film's composition", "350 to 650 °C": "unlimited growth"}, "rev-vdW-DF2, if a metal atom can join or leave the film with one halogen, as at a kink": {"50 to 100 °C": "self-limited growth, off the film's composition", "125 °C": "unlimited growth", "150 to 175 °C": "unlimited growth; a dose converts or removes nearly all of the main solid within reach, so the amounts may depend on that assumed depth", "200 to 650 °C": "unlimited growth"}}, "one_simulated_cycle": {"about": "Cycle 29 of rev-vdW-DF2's simulation at 150 °C, on each nm². Only the largest amounts are given.", "doses": [{"dose": "RhCl3", "gases_given_off_less_taken_up": {"[RhCl3]2(g)": -2.3, "SiCl2(g)": 1.1, "SiCl4(g)": 0.94, "Cl2(g)": 0.69}, "left_after_its_purge": {"Cl*": 10, "SiCl3*": 3.3, "SiCl2*": 0.063}, "change_in_solids": {"Rh5Si3(s)": 2.0, "RhSi(s)": -1.8, "Rh3Si4(s)": -1.3, "Rh2Si(s)": 0.058}}, {"dose": "SiH4", "gases_given_off_less_taken_up": {"H2(g)": 19, "SiH4(g)": -9.8, "SiHCl3(g)": 2.0, "SiCl2(g)": 0.2, "HCl(g)": 0.039}, "left_after_its_purge": {"Cl*": 5.1, "SiCl2*": 4.2, "SiCl*": 0.27, "Si*": 0.12}, "change_in_solids": {"RhSi(s)": 3.4, "Rh3Si4(s)": 2.3, "Rh5Si3(s)": -2.0, "Rh2Si(s)": -0.058}}, {"dose": "H2", "gases_given_off_less_taken_up": {"HCl(g)": 0.087, "H2(g)": -0.064, "SiHCl3(g)": 0.034, "SiCl2(g)": 0.0056}, "left_after_its_purge": {"Cl*": 5.1, "SiCl2*": 4.0, "SiCl*": 0.33, "Si*": 0.31}, "change_in_solids": {"RhSi(s)": 0.5, "Rh3Si4(s)": -0.17}}]}, "simulated_window_up_to_400_°C": {"rev-vdW-DF2": "125 to 150 °C", "r²SCAN+rVV10": "150 to 250 °C", "optB88-vdW": "100 to 175 °C", "RPBE": "50 to 75 °C", "agreement": "All have one, but no temperature is in all of them.", "rev-vdW-DF2, if every adsorbate crowds every other": "none", "rev-vdW-DF2, if a metal atom can join or leave the film with one halogen, as at a kink": "none", "self-limited growth, without the window's other conditions": {"rev-vdW-DF2": "50 to 150 °C", "r²SCAN+rVV10": "50 to 250 °C", "optB88-vdW": "50 to 175 °C", "RPBE": "50 to 75 °C"}}}